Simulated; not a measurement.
{"formula": "ScMgRhSn", "space_group": "F-43m", "property": "refractive index and optical absorption", "method": {"name": "r²SCAN by independent particles, moved to HSE06's gap, without excitons, local fields, phonons or spin–orbit coupling", "program": "dft", "known_error": "In our tests on 54 crystals with direct gaps over 1.2 eV, it missed the refractive index measured below the gap by 3% on average, while Abbe numbers were about a quarter too high, and absorption near the edge was often only half the measured."}, "notes": ["The onsets share the error of HSE06's gap. In our tests on 13 compounds of Ru, Rh or Os without moments, to which it gave under 2.3 eV, HSE06's gap was always wider than the measured one, by 0.35 eV on average.", "Coordinates of k are in the reciprocal axes of the conventional cell.", "The remaining notes are on the crystal's structure and ground state.", "In an intermetallic compound, boride, carbide or silicide of a transition metal, the gap in r²SCAN can be too wide as well as too narrow."], "caution": "Some of these results are doubtful; see the notes after them.", "structure": {"cell": {"a": 6.572}, "sites": [["Sc", "4a", 0, 0, 0], ["Mg", "4c", 0.25, 0.25, 0.25], ["Rh", "4d", 0.75, 0.75, 0.75], ["Sn", "4b", 0.5, 0.5, 0.5]], "relaxed_in": "r²SCAN", "starting_structure": "a calculated one from the Open Quantum Materials Database"}, "values": {"refractive_index_at_long_wavelengths": 4.48, "electronic_permittivity": 20.1, "refractive_index_at_589_nm": 5.38, "abbe_number": null, "onset_of_direct_absorption_at_1_per_μm_eV": 1.39, "onset_above_band_gap_eV": 0.86, "onset_of_direct_absorption_at_10_per_μm_eV": 1.42, "direct_absorption_at_589_nm_per_μm": 69, "efficiency_of_an_ideal_solar_cell_0.5_μm_thick_by_direct_absorption_percent": 7.6}, "ground_state": {"method": "r²SCAN", "program": "dft", "energy_above_hull_meV_per_atom": 91, "magnetic_order": "none"}, "notes_on_the_results": {"notes": ["Every transition is moved up by 0.15 eV, which makes the least direct gap 1.39 eV, as in HSE06. The band gap in HSE06 is 0.53 eV, and without phonons nothing is absorbed between the two.", "The transition across r²SCAN's least direct gap, at a point near k = (0.36, 0.13, 0), is allowed: its Kane energy 2|p|²/m is 1.28 eV, as a mean over polarisations.", "Up to 8 eV, the mean ε₂, smoothed by 0.1 eV, has peaks of 33 at 2.2 eV, 24 at 3.6 eV and 6.3 at 7.4 eV.", "Light of 589 nm lies above the direct gap, so the index there is the real part of a complex one, which we haven't tested and which can change fast with the wavelength. The index doesn't rise from 656 nm to 486, where it is 5.47 and 3.25, so it has no Abbe number.", "Sunlight (AM1.5G) offers 65.9 mA/cm² above the band gap of 0.53 eV, of which a film 500 nm thick on a mirror, with no reflection at its front, absorbs 33.2 by direct transitions. With only the radiative loss of a perfect absorber with that gap, a film's efficiency would be 7.6%. With so indirect a gap a real film also absorbs with a phonon's help, as silicon does, and could be far more efficient."]}, "run_times": {"this_property": ["HSE06 single point with band energies (4 atoms, 6×6×6 k-mesh, bands at 3 k-points): 17 s on 16 vCPUs (AMD EPYC).", "r²SCAN single point with independent-particle optics (4 atoms, 432 k-points, 51 bands, k·p interpolation between the k-points): 17 s on 4 vCPUs (AMD EPYC).", "r²SCAN single point with independent-particle optics (4 atoms, 432 k-points, 1 k-point for the optics, 17 empty bands): 7 s on 4 vCPUs (AMD EPYC).", "Together these used 6.1 vCPU-minutes."]}}